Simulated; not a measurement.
{"formula": "Cs2Te3", "space_group": "Cmc2_1", "property": "point defect", "of": {"defect": "As on Te's site", "site": ["Te", "4a", 0, 0.2808, 0.6539]}, "method": {"name": "HSE06 supercell at one k-point, with the atoms held where r²SCAN+rVV10 left them after a search in PBEsol, and corrected for its size", "program": "VASP 6.6.1, with our DFT code for the band gap and the permittivities, our DFT code for the search for higher spins, and pydefect 0.10.1 for the correction"}, "notes": ["Only the nearest neighbours are listed, so longer bonds may be left out.", "The remaining notes are on the crystal's structure and ground state.", "Without spin–orbit coupling, a narrow gap in r²SCAN+rVV10 of a compound of Sb, Te, Hg or Tl can be too wide as well as too narrow."], "caution": "Some of these results are doubtful; see the notes after them.", "structure": {"cell": {"a": 8.581, "b": 12.132, "c": 8.567}, "sites": [["Cs", "4a", 0, 0.0802, 0], ["Cs", "4a", 0, 0.4095, 0.2168], ["Te", "4a", 0, 0.2808, 0.6539], ["Te", "8b", 0.2495, 0.3326, 0.8516]], "relaxed_in": "r²SCAN+rVV10", "starting_structure": "a calculated one from the Materials Project"}, "values": {"host_band_gap_eV": 1.16, "stable_charges": [1, 0], "transition_levels": [{"charges": "+1/0", "above_valence_band_eV": null, "below_conduction_band_eV": null}]}, "ground_state": {"method": "r²SCAN+rVV10", "program": "our DFT code", "energy_above_hull_meV_per_atom": 0, "magnetic_order": "none"}, "notes_on_the_results": {"notes": ["Charges from +1 to −1 were calculated, in a supercell of 50 atoms whose images lie 12.1 Å apart. There, at one mean-value k-point, away from Γ, VASP relaxed ten defect structures with PBEsol, and then, with r²SCAN+rVV10, the best at each charge that the defect held. A relaxation stops, often at its first step in the second functional, once it is predicted to gain under 4 meV more in the first or 8 meV in the second, and that gain is counted. One that runs out of steps may have up to 50 meV left. The size correction (after Kumagai and Oba) uses a static permittivity of 6.0 to 14.5 by axis. Of two sites it is on the one that is lowest at a charge of −1, by 0.16 eV in PBEsol. Its other charges were started only there, and on another site its levels may differ.", "VASP then ran HSE06 on three of the defect's structures and on the perfect cell, with the atoms held. Those are the states that were stable in r²SCAN or might become so, and the hybrid hasn't tested any other charge. The valence-band top is the perfect cell's highest level, moved by r²SCAN's step from its k-point to the true top, and the gap of 1.2 eV is HSE06's by our DFT code. These values leave out spin–orbit coupling, which narrows the ground state's gap by 0.05 eV.", "As the Fermi level rises through the gap, the defect's charge goes from +1 to 0. No negative state was found to be stable in the gap (though the crossing (0/−1) lies only 0.12 eV inside the conduction band).", "At a charge of 0, with one unpaired electron and 62% of the atoms' spin on one As, it has 2 Te at 2.57 Å, where Te had 2 Te at 2.80 Å. At a charge of +1, it has 2 Te at 2.53 to 2.56 Å, where Te had 2 Te at 2.80 Å, and lies 0.6 Å off the site.", "Where a closed shell's last filled and first empty orbitals lay close in energy and were at least partly localised, our DFT code relaxed it in r²SCAN+rVV10 both without spin and as a triplet. For the charge of +1, where they lay 0.29 eV apart, the triplet puts a hole into the valence band, and so isn't counted as a state of the defect; its total energy is 0.09 eV higher than the closed shell's. With the true, wider gap the defect might hold such a triplet, so the spin at +1 is unsure in r²SCAN+rVV10. For the charge of −1, where they lay 0.40 eV apart, the triplet puts an electron into the conduction band, and so isn't counted as a state of the defect; its total energy is 0.34 eV higher than the closed shell's. Our DFT code then ran HSE06 on both spins, each held at its own structure in r²SCAN+rVV10. In HSE06 the triplet at +1 puts a carrier into a band. At the closed shell's structure instead, the triplet lies 0.34 eV higher than the closed shell. In HSE06 the triplet at −1 puts a carrier into a band. At the closed shell's structure instead, the triplet puts a carrier into a band. No state with opposed spins and no net moment was sought.", "The level (+1/0) lies so near the valence-band top that the charge +1 may not be stable.", "With two or more holes, this defect may have a lower structure than the search found, since the atoms around it can then bond or move in more ways than were tried. So the values that this is likeliest to change aren't given, and the others are for the structures that were found."], "on_the_method": {"known_error": "Only two deep acceptors' levels were checked, which were 0.06 and 0.13 eV deeper than measured."}}, "run_times": {"this_property": ["Our DFT code, r²SCAN single point, 2 runs (10 atoms): 14 s (3×3×3 k-mesh) and 29 s (90 k-points) on 4 vCPUs (AMD EPYC).", "Our DFT code, r²SCAN single point with band energies (10 atoms, 60 k-points, bands at 78 k-points): 23 s on 16 vCPUs (AMD EPYC).", "Our DFT code, r²SCAN single point with band energies (10 atoms, 60 k-points, bands at 17 k-points): 37 s on 4 vCPUs (AMD EPYC).", "Our DFT code, HSE06 single point with band energies (10 atoms, 48 k-points, bands at 3 k-points): 2.4 min on 32 vCPUs (Intel Xeon).", "Our DFT code, r²SCAN single point with band energies (10 atoms, 48 k-points, bands at 4 k-points): 20 s on 4 vCPUs (AMD EPYC).", "Our DFT code, r²SCAN DFPT Γ-point phonons, permittivity and Born charges with their ground state (10 atoms, 60 k-points, 240-point k-mesh for the density and further k-points of its own for the field's response): 5.3 min on 16 vCPUs (Intel Xeon).", "pydefect, finite-size charge corrections, 17 runs: 2 to 4 s each on 4 vCPUs, summing to 41 s.", "Our DFT code, r²SCAN+rVV10 relaxation of a supercell's atoms, to compare its spins, 4 runs (50 atoms, 1 k-point): from 2.8 min (3 steps) to 13 min (spin-polarised, 5 steps) on 4 vCPUs (Intel Xeon), summing to 26 min.", "Our DFT code, HSE06 single point of a supercell, to compare its spins, 6 runs (50 atoms, 1 k-point): from 92 s to 6.5 min (spin-polarised) on 4 vCPUs (Intel Xeon), summing to 24 min.", "Its runs, timed or not, include those on the perfect crystal, and the semilocal search for the defect's structures."]}}